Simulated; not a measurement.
{"formula": "Y6InAs2Se3", "space_group": "C2/m", "property": "electric field gradients and quadrupole couplings", "method": {"name": "r²SCAN+rVV10", "program": "dft", "known_error": "In our tests on 74 crystals, 83 quadrupole couplings of various elements lay typically 10% from the measured ones, and within 25% four times in five, though small ones can be far off."}, "notes": ["The gradients are for atoms at rest. Vzz is the tensor's principal value of largest size. A coupling is the size of eQVzz/h, for the isotope's tabulated quadrupole moment Q (Stone, IAEA, INDC(NDS)-0833, 2021). A site's number counts its element's sites in the structure's order.", "Spin–orbit coupling is left out, which can move the gradients at and beside In. In our tests it moved some heavy elements' by next to nothing, and Bi's in Bi₂Se₃ by over half."], "caution": "Some of these results are doubtful; see the notes after them.", "values": {"sites": {"Y1": {"Vzz_1e21_V_per_m2": -3.41, "asymmetry": 0.13}, "Y2": {"Vzz_1e21_V_per_m2": 0.65, "asymmetry": 0.32}, "Y3": {"Vzz_1e21_V_per_m2": 3.41, "asymmetry": 0.07}, "In": {"Vzz_1e21_V_per_m2": 12.9, "asymmetry": 0.26, "isotope": "115In", "quadrupole_coupling_size_MHz": 241, "highest_NQR_line_MHz": 40.0}, "As": {"Vzz_1e21_V_per_m2": 1.91, "asymmetry": 0.23, "Vzz_axis": "at 61° to its shortest bond (to Y)", "isotope": "75As", "quadrupole_coupling_size_MHz": 14.4, "highest_NQR_line_MHz": 7.26}, "Se1": {"Vzz_1e21_V_per_m2": -4.34, "asymmetry": 0.49}, "Se2": {"Vzz_1e21_V_per_m2": 2.21, "asymmetry": 0.97}}}, "structure": {"cell": {"a": 18.084, "b": 4.069, "c": 8.381, "beta": 103.37}, "sites": [["Y", "4i", 0.168, 0, 0.0927], ["Y", "4i", 0.1705, 0, 0.576], ["Y", "4i", 0.4976, 0, 0.7408], ["In", "2a", 0, 0, 0], ["As", "4i", 0.3323, 0, 0.6642], ["Se", "2c", 0, 0, 0.5], ["Se", "4i", 0.3322, 0, 0.1692]], "relaxed_in": "r²SCAN+rVV10", "starting_structure": "a calculated one from the Alexandria database"}, "ground_state": {"method": "r²SCAN+rVV10", "program": "dft", "energy_above_hull_meV_per_atom": 45, "magnetic_order": "none"}, "notes_on_the_results": {"notes": ["By Löwdin's projections, As's p orbital along the axis of Vzz holds 1.36 electrons, and the two across it 1.35 each on average. These counts move charge from anions to cations, so they compare only between sites with like neighbours, and to about 0.03 electron. In our tests an imbalance of under 0.2 electron followed the gradient poorly.", "At Y1, Y2, Y3, In, Se1 and Se2, a coarser mesh of k-points may change the gradient by up to a quarter, or by 0.04 × 10²¹ V/m² where it is small.", "Where the asymmetry is near 1, Vzz's sign and axis say little."]}, "run_times": {"this_property": ["r²SCAN+rVV10 single point with electric field gradients, 2 runs (12 atoms): 16 s (288 k-points) and 31 s (648 k-points) on 16 vCPUs.", "r²SCAN+rVV10 single point (12 atoms, 288 k-points): 22 s on 16 vCPUs (AMD EPYC).", "Together these used 18 vCPU-minutes."]}}